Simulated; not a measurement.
{"formula": "Ca3(BH4)3(BO3)", "space_group": "Cmc2_1", "property": "band gap under pressure", "method": {"name": "r²SCAN, from cells of slightly less and more volume with the shape and atoms relaxed, at 0 K", "program": "dft", "known_error": "In our tests of r²SCAN on nine mostly stiff crystals without moments, the gap's dE/d ln V was on average 1.0 eV from the measured one and its dE/dP 7 meV per GPa, though a soft crystal's error per GPa can be many times that."}, "notes": ["The remaining notes are on the crystal's structure and ground state.", "The gap in r²SCAN is typically 20 to 30% too narrow, by our tests."], "structure": {"cell": {"a": 8.937, "b": 7.999, "c": 11.748}, "sites": [["Ca", "4a", 0, 0.0793, 0], ["Ca", "8b", 0.2318, 0.2217, 0.2684], ["H", "4a", 0, 0.3508, 0.7928], ["H", "4a", 0, 0.4105, 0.3339], ["H", "8b", 0.1088, 0.4879, 0.1932], ["H", "8b", 0.1245, 0.2405, 0.4523], ["H", "8b", 0.1623, 0.3356, 0.979], ["H", "8b", 0.1799, 0.1238, 0.5945], ["H", "8b", 0.2442, 0.3575, 0.5643], ["B", "4a", 0, -0.001, 0.7758], ["B", "4a", 0, 0.4931, 0.754], ["B", "8b", 0.2235, 0.2213, 0.5216], ["O", "4a", 0, 0.1233, 0.1932], ["O", "8b", 0.1329, 0.0485, 0.8241]], "relaxed_in": "r²SCAN", "starting_structure": "a calculated one from the Materials Project"}, "values": {"gap_slope_with_pressure_meV_per_GPa": 37.9, "gap_slope_with_log_volume_eV": -1.89, "least_direct_gap_slope_with_log_volume_eV": -1.89, "hydrostatic_bulk_modulus_GPa": 49.8}, "ground_state": {"method": "r²SCAN", "program": "dft", "energy_above_hull_meV_per_atom": 0, "band_gap_eV": 5.22, "magnetic_order": "none"}, "notes_on_the_results": {"notes": ["With 2% less and more volume (steps of 0.02 in ln V), and the shape and atoms relaxed, the pressure changes by +1.04 and −0.95 GPa, which is a bulk modulus of 49.8 GPa. Each 1% of volume changes a by 0.31%, b by 0.37% and c by 0.32%.", "The r²SCAN gap changes by +37 meV when squeezed and by −39 meV when stretched, so dE/d ln V is −1.89 eV and dE/dP is 37.9 meV per GPa.", "The gap stays direct, so the least direct gap has nearly the same slope."]}, "run_times": {"this_property": ["r²SCAN relaxation in a fixed cell, 6 runs (44 atoms, 100 k-points): from 28 s to 74 s (both of those: 3 steps) on 16 vCPUs (AMD EPYC), summing to 4.7 min.", "r²SCAN single point with band energies, 3 runs (44 atoms, 32 k-points, bands at 23 k-points): 15 to 17 s each on 16 vCPUs (AMD EPYC), summing to 48 s.", "Together these used 87 vCPU-minutes."]}}